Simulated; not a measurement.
{"formula": "Cu2CdSiTeSe3", "space_group": "Cm", "property": "barrier to an ion's migration", "of": {"ion": "Cu", "charge": 1, "mechanism": "interstitial", "path": "the easiest that leads in all three directions"}, "method": {"name": "r²SCAN in a supercell, on paths from nudged elastic bands in the learned potential PET-MAD", "program": "The DFT code, with UPET 0.3.1 and ASE 3.30 for the paths", "known_error": "For insulators' own interstitials we have compared only four barriers with measurements, and plain r²SCAN was 0.2 to 0.4 eV too low for F in three fluorites, and 0.06 for Ag in AgBr."}, "notes": ["The barrier is the least energy, above the lowest form of one isolated interstitial, at which the hops that were found join into one network in three directions. The energy to make the interstitial, its binding to other defects, and zero-point motion are left out.", "The supercell has 64 atoms and repeats every 11.7 Å, with the crystal's lattice held. The interstitial is made by adding Cu⁺, against a uniform background charge, so no polaron goes with it.", "The potential's own figures and the hops' lengths come from structures that the learned potential PET-MAD relaxed and DFT didn't. The potential was trained on r²SCAN, and has no notion of charge.", "The limiting hop is that of DFT's path, and needn't be the one that sets the potential's own barrier.", "The search follows a limited number of forms and hops, and can miss a lower path.", "Fixed settings of the search for hops, unless a run says otherwise: BFGS relaxes the defect's forms to 0.015 eV/Å or for 150 steps, whichever comes first. Each hop is first relaxed halfway along, in up to 5 of the roomiest ways past the atoms in between. Only hops that may bear on a barrier, and a few more, get a band, by one of those ways. Another way gets one only if its middle lies below that band's top, so a lower way can be missed. A band starts with 5 to 9 images between its ends, and has springs of 1 eV/Å² and the improved tangent. FIRE moves it to 0.3 eV/Å or for 25 steps, and then, with its top image climbing and looser limits for the others, to 0.04 eV/Å or for 80 steps. A band that passes a resting place is split there. A top image that hasn't settled is then moved on its own, by BFGS. A hop is given up if its ends relax to other places, if over 0.12 eV/Å is left on its top image, or if an atom jumps over 2.2 Å between images. In a larger cell BFGS relaxes each form and saddle to 0.01 eV/Å or for 110 steps, with a saddle kept from moving along its unstable mode, or along its band if none is found. It counts as lost there if its fastest atom's distance to one of its 4 nearest neighbours changes by over 0.3 Å. Any band still running 120 minutes into the search is stopped, and so is any relaxation at 180 minutes.", "Fixed settings of the denser bands in PET-MAD: up to 12 hops that still have no saddle, and may decide the easiest path or the barrier that was asked for, get such bands from two starts, and keep the lower. Those have 7 to 35 images between their ends, whatever number the run has set, and springs of 5 eV/Å². FIRE moves them whole for up to 250 steps, and only then do their top images climb, by BFGS. They are given up 220 minutes into the search, and in this potential the search's other two limits on time are 180 minutes longer than usual.", "Fixed settings of DFT's correction of a hop: it takes up to 10 quasi-Newton steps, which start from the potential's force constants and move no atom over 0.2 Å. They end once the next is predicted to change the energy by under 0.02 eV, or 0.06 after the last that is allowed, and that change is added. A saddle whose first forces reach 0.15 eV/Å (rms) is also tested by a step off it, if any step is left.", "The values leave out spin–orbit coupling.", "The remaining notes are on the crystal's structure and ground state.", "r²SCAN puts Cu's and Ag's filled d levels too high, so such a compound's gap is typically 0.6 to 1.1 eV too narrow, and can close."], "caution": "Some of these results are doubtful; see the notes after them.", "structure": {"cell": {"a": 8.287, "b": 8.237, "c": 6.878, "beta": 126.03}, "sites": [["Cu", "4b", 0, 0.2373, 0], ["Cd", "2a", 0.4943, 0, 0.4776], ["Si", "2a", 0.9767, 0, 0.4798], ["Te", "2a", 0.3524, 0, 0.7599], ["Se", "2a", 0.8913, 0, 0.7448], ["Se", "4b", 0.3576, 0.2779, 0.2237]], "relaxed_in": "r²SCAN", "starting_structure": "a calculated one from the Open Quantum Materials Database"}, "values": {"barrier_in_all_three_directions_eV": 0.32, "hops_calculated_in_DFT": [{"between": "form A and form B", "length_Å": 2.7, "saddle_above_the_lowest_form_eV": 0.13}, {"between": "form A and form B", "length_Å": 2.84, "saddle_above_the_lowest_form_eV": 0.13}, {"between": "form A and form C", "length_Å": 2.48, "saddle_above_the_lowest_form_eV": 0.19}, {"between": "form A and form B", "atoms_move_by_Å": [2.74, 2.46], "saddle_above_the_lowest_form_eV": 0.32}, {"between": "form A and form A", "atoms_move_by_Å": [2.83, 2.74], "saddle_above_the_lowest_form_eV": 0.35}, {"between": "form A and form B", "atoms_move_by_Å": [2.74, 2.23], "saddle_above_the_lowest_form_eV": 0.36}, {"between": "form B and form C", "atoms_move_by_Å": [2.56, 2.23], "saddle_above_the_lowest_form_eV": 0.36}, {"between": "form A and form C", "atoms_move_by_Å": [2.83, 2.39], "saddle_above_the_lowest_form_eV": 0.43}], "energy_above_the_lowest_form_eV": {"form A": 0.0, "form B": 0.11, "form C": 0.19}, "neighbours_of_the_ion_that_moves_farthest": {"at_the_limiting_saddle": "2 Se at 2.27 to 2.34 Å and 1 Te at 2.91 Å", "nearest_other_atom_there": "Cu at 2.40 Å", "nearest_Se_there_had_they_not_moved": "2.03 to 2.20 Å"}, "by_the_learned_potential_alone": {"barrier_in_all_three_directions_without_size_correction_eV": 0.39, "energies_along_the_limiting_hop_without_size_correction_eV": [0.0, 0.2, 0.32, 0.38, 0.41, 0.35, 0.32], "limiting_hop_bows_by_Å": 0.1}}, "ground_state": {"method": "r²SCAN", "program": "dft", "energy_above_hull_meV_per_atom": 21, "magnetic_order": "none"}, "notes_on_the_results": {"notes": ["As the potential relaxes it in this supercell, without DFT, the interstitial can rest in several forms. Form A is at (0.75, 0.25, 0.49), with 3 Se at 2.55 to 2.63 Å, 1 Te at 2.65 Å, 2 Si at 2.92 to 3.10 Å and 2 Cu at 2.63 Å. Form B, which is 0.31 eV higher, is at (0.15, 0.20, 0.82), with 2 Se at 2.49 to 2.52 Å, 1 Si at 2.63 Å, 1 Te at 2.66 Å and 2 Cu at 2.40 to 2.45 Å. Form C, which is 0.33 eV higher, is at (0.63, 0.50, 0.27), with 1 Si at 2.50 Å, 1 Te at 2.66 Å, 1 Cd at 2.67 Å, 4 Se at 2.72 to 3.06 Å and 2 Cu at 2.43 to 2.48 Å. Form D, which is 0.42 eV higher, is at (0.13, 0.50, 0.17), with 2 Se at 2.51 Å, 1 Si at 2.50 Å, 1 Te at 2.58 Å and 2 Cu at 2.44 Å.", "For the lowest interstitial, the other forms and 4 of the other saddles, DFT's energy is that of a structure which the potential relaxed and DFT didn't, since DFT's forces on it were already small.", "The barrier isn't corrected for the strain between the defect and its periodic copies, which is often worth 0.1 eV. The potential's correction, from a cell of 320 atoms (21.4 Å), wasn't applied, since not every form and saddle could be followed into that cell.", "On the potential's interstitial and saddle, r²SCAN found forces of 0.04 eV/Å (rms). Relaxing the saddle in r²SCAN moved atoms by up to 0.20 Å. That took 1 step for the saddle.", "Of 34 candidate hops, the potential has a finished band for 22. The search dropped 4 of the 34 beforehand, for lying over about 5 eV halfway or for sliding to another resting place. With no correction for the cell's size, it has the limiting hop's top at 0.41 eV. The lowest hops that this calculation left to the potential are one from form B to form B, in which 2 atoms move together, by 2.46 and 2.23 Å, with its top at 0.44 eV; one from form B to form D, in which 2 atoms move together, by 2.46 and 2.38 Å, at 0.44 eV; one from form A to form D, of 2.79 Å, at 0.44 eV. Those with no finished band include one from form B to form D, in which 2 atoms move, by 2.41 and 2.23 Å, whose roughly relaxed middle lies at 0.42 eV.", "The easiest path, which crosses the crystal along a, takes 0.13 eV, by a calculation that rests partly on structures which only the potential relaxed.", "In the supercell the potential has 0.32 eV for the saddle that limits its own easiest path, and on the same structures, with no atom moved, a second potential, PET-OMat, has 0.10 eV."]}, "run_times": {"this_property": ["The learned potential PET-MAD, relaxations and nudged elastic bands for an interstitial's hops, then single points of the smaller cell in PET-OMat (65 atoms, at least 22 paths, minima and saddles relaxed again with 321 atoms): 48 min on 16 vCPUs (AMD EPYC).", "The learned potential PET-MAD, finite-difference Hessian to precondition DFT's steps, 11 runs (65 atoms): 35 to 70 s each on 4 vCPUs, summing to 10 min.", "r²SCAN single point, 15 runs (65 atoms, 4 k-points, charged cell): 21 to 33 s each on 16 vCPUs, summing to 6.1 min.", "Together these used 15 vCPU-hours."]}}